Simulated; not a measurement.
{"formula": "Ca6TaO8", "space_group": "Fm-3m", "property": "a calculation that gave no result", "of": {"calculation": "magnetocrystalline anisotropy", "settings": {"functional": "r2SCAN", "self-consistent": false}}, "method": {"name": "magnetocrystalline anisotropy, for the crystal as relaxed in r²SCAN", "program": "dft"}, "notes": ["The remaining notes are on the crystal's structure and ground state.", "Without a U, r²SCAN can turn an insulating oxide or halide with moments into a metal.", "r²SCAN can give a metal moments that are too large, or that the real one lacks, and can choose the wrong order."], "caution": "The crystal's structure or ground state is in some doubt; see the notes after the results.", "structure": {"cell": {"a": 9.482}, "sites": [["Ca", "24d", 0, 0.25, 0.25], ["Ta", "4a", 0, 0, 0], ["O", "8c", 0.25, 0.25, 0.25], ["O", "24e", 0.2162, 0, 0]], "relaxed_in": "r²SCAN", "starting_structure": "a calculated one from the Alexandria database"}, "ground_state": {"method": "r²SCAN", "program": "dft", "energy_above_hull_meV_per_atom": 77, "magnetic_order": "ferromagnetic", "kind_of_order_is_decided_in_this_method": false}, "notes_on_the_results": {"notes": ["No orbital moments are given, since its moments vanish in this functional. By its cubic symmetry the crystal has no anisotropy of second order.", "The remaining notes are on the crystal's structure and ground state.", "The magnetic order is undecided, since the lowest states are too close to rank with confidence.", "The ground state's Fermi level lies about 0.4 eV above a gap of about 4.5 eV, with 1 electron between them for every 15 atoms."]}, "run_times": {"this_calculation": ["r²SCAN single point with force-theorem magnetic anisotropy, stopped by an error, 3 runs (15 atoms, 6×6×6 k-mesh, spin-polarised): 18 to 36 s each on 16 vCPUs (AMD EPYC), summing to 79 s."]}}